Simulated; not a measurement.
{"formula": "C12H19BiN2O4S", "space_group": "Pc", "property": "Bader charges", "method": {"name": "r²SCAN+rVV10, with Bader's analysis of the density", "program": "our DFT code", "known_error": "In our tests on over 100 crystals, our DFT code's and VASP's mean charges of an element differed by 0.01 e in the median, and by about 0.3 e at most, in perchlorates, where our DFT code's match a calculation with all the electrons."}, "notes": ["Sites are numbered by element in the order of the structure's list, and are given only where an element's atoms differ by 0.05 e or more.", "A Bader charge is not an oxidation state: in a salt it's usually smaller, and in an alloy it also counts how the atoms share the space.", "Our own script averages the atoms' charges, and gives any maximum of the density on a bond between two like atoms of a non-metal or metalloid to those atoms.", "The values leave out spin–orbit coupling.", "The remaining notes are on the crystal's structure and ground state.", "The gap in r²SCAN+rVV10 is typically 20 to 30% too narrow, by our tests.", "With spin–orbit coupling a gap in r²SCAN+rVV10 is usually too narrow, so it needn't be nearer the real one than the gap without."], "caution": "The crystal's structure or ground state is in some doubt; see the notes after the results.", "values": {"mean_charges_e": {"N": -1.1, "H": 0.05, "Bi": 1.65, "C": 0.1, "O": -1.41, "S": 4.02}, "charges_of_unlike_sites_e": {"H1": 0.08, "H2": 0.07, "H3": 0.08, "H4": 0.05, "H5": 0.05, "H6": 0.06, "H7": 0.06, "H8": 0.05, "H9": 0.05, "H10": 0.05, "H11": 0.03, "H12": 0.04, "H13": 0.09, "H14": 0.03, "H15": 0.06, "H16": 0.01, "H17": 0.02, "H18": 0.05, "H19": 0.03, "C1": 0.29, "C2": -0.04, "C3": -0.34, "C4": -0.03, "C5": 0.3, "C6": 0.28, "C7": 0.3, "C8": -0.06, "C9": -0.05, "C10": 0.29, "C11": -0.03, "C12": 0.29}, "mean_basin_volumes_Å3": {"N": 9.0, "H": 6.7, "Bi": 23.5, "C": 9.9, "O": 16.9, "S": 3.6}}, "structure": {"cell": {"a": 8.821, "b": 8.447, "c": 11.107, "beta": 106.6}, "sites": [["N", "2a", -0.001, 0.0326, -0.0016], ["N", "2a", 0.4121, 0.3299, 0.7015], ["H", "2a", 0.0152, 0.1958, 0.1439], ["H", "2a", 0.0638, 0.1066, 0.8392], ["H", "2a", 0.0548, 0.4177, 0.279], ["H", "2a", 0.0737, 0.2542, 0.9548], ["H", "2a", 0.3073, 0.4803, 0.5499], ["H", "2a", 0.3245, 0.3116, 0.8564], ["H", "2a", 0.3405, 0.5097, 0.8068], ["H", "2a", 0.4909, 0.3968, 0.5475], ["H", "2a", 0.4836, 0.4448, 0.1543], ["H", "2a", 0.557, 0.1943, 0.8476], ["H", "2a", 0.6263, 0.3919, 0.8383], ["H", "2a", 0.6426, 0.2482, 0.726], ["H", "2a", 0.702, 0.3362, 0.4891], ["H", "2a", 0.7772, 0.4464, 0.1465], ["H", "2a", 0.7757, 0.0767, 0.4145], ["H", "2a", 0.8178, 0.1484, 0.0541], ["H", "2a", 0.8866, 0.1957, 0.8548], ["H", "2a", 0.9354, 0.1386, 0.3576], ["H", "2a", 0.9309, 0.0095, 0.1637], ["Bi", "2a", 0.2734, 0.0894, 0.587], ["C", "2a", 0.0054, 0.1539, 0.9056], ["C", "2a", 0.0219, 0.4875, 0.7105], ["C", "2a", 0.0925, 0.2601, 0.6086], ["C", "2a", 0.1365, 0.3813, 0.6962], ["C", "2a", 0.3068, 0.3889, 0.7744], ["C", "2a", 0.4254, 0.4482, 0.6075], ["C", "2a", 0.5689, 0.2887, 0.7839], ["C", "2a", 0.8233, 0.3499, 0.5468], ["C", "2a", 0.8664, 0.471, 0.6354], ["C", "2a", 0.902, 0.1065, 0.442], ["C", "2a", 0.9377, 0.2426, 0.5339], ["C", "2a", 0.9372, 0.1012, 0.0964], ["O", "2a", 0.2216, 0.2116, 0.3863], ["O", "2a", 0.3017, 0.0241, 0.7972], ["O", "2a", 0.2996, 0.2279, 0.1938], ["O", "2a", 0.4972, 0.175, 0.3956], ["S", "2a", 0.3353, 0.1522, 0.3172]], "relaxed_in": "r²SCAN+rVV10", "starting_structure": "a measured one from the Crystallography Open Database"}, "ground_state": {"method": "r²SCAN+rVV10", "program": "our DFT code", "energy_above_hull_meV_per_atom": 185, "magnetic_order": "none"}, "notes_on_the_results": {"notes": ["The basins leave out 10% of the cell, where the density is under 0.001 electrons per bohr³.", "The remaining notes are on the crystal's structure and ground state.", "The crystal's relaxation moved far from the starting structure.", "Its volume ends 5% smaller than in the measured structure from which it began. The calculation leaves out thermal and zero-point expansion."]}, "run_times": {"this_property": ["Our DFT code, r²SCAN+rVV10 single point with Bader charges (78 atoms, 54 k-points): 67 s on 16 vCPUs (AMD EPYC)."]}}